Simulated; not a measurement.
{"material": "amorphous Co₇₄B₁₄Si₇Al₅", "nominal_atomic_percent": {"Al": 5.0, "B": 14.0, "Co": 74.0, "Si": 7.0}, "how_its_cells_were_made": "The learned potential PET-OMat-S 1.0 cooled 4 melts of about 100 atoms (starting temperature 2300 to 2500 K) at 65 to 68 K/ps, with its pressure corrected to DFT's, to 45% of their starting temperature, and then to 300 K in a few ps. VASP, in r²SCAN at one k-point, with collinear spin from a ferromagnetic start, then relaxed each glass's atoms and volume at 0 K. So fast a quench leaves more disorder than a real glass has, and the composition may really crystallise or unmix.", "cell": "Number 2 of 4. One cell's values scatter about the glass's.", "atoms_in_the_cell": {"Al": 5, "B": 14, "Co": 75, "Si": 7}, "structure": {"method": "A learned potential's quench, relaxed in r²SCAN by VASP.", "cubic_cell_side_angstrom": 10.109, "positions_angstrom": {"Al": [[7.67, 9.59, 9.51], [0.58, 1.31, 7.1], [3.9, 8.42, 6.65], [6.44, 1.13, 3.09], [5.02, 8.99, 2.74]], "B": [[8.99, 1.12, 5.29], [9.85, 8.46, 4.72], [2.91, 1.61, 8.25], [2.76, 5.51, 4.64], [0.96, 0.77, 9.52], [2.01, 3.81, 4.99], [8.65, 5.18, 8.69], [4.96, 1.75, 9.42], [8.3, 0.53, 7.56], [5.21, 0.22, 6.57], [8.34, 7.8, 2.35], [6.55, 3.25, 7.58], [10.05, 5.86, 7.77], [8.01, 3.41, 8.56]], "Co": [[3.91, 7.35, 4.4], [4.75, 2.17, 7.21], [6.21, 3.67, 9.58], [1.19, 5.22, 6.25], [1.34, 2.82, 9.3], [9.65, 0.14, 0.76], [2.55, 6.16, 2.66], [2.98, 0.62, 6.48], [4.77, 1.39, 4.89], [6.69, 9.16, 7.39], [3.82, 1.06, 2.6], [9.14, 1.23, 3.01], [5.64, 5.93, 5.4], [5.35, 3.27, 3.46], [8.94, 9.36, 6.25], [10.09, 5.95, 9.81], [7.06, 6.04, 9.57], [4.92, 2.65, 1.22], [2.47, 1.85, 4.56], [6.53, 7.17, 3.37], [9.2, 4.1, 2.81], [6.65, 7.78, 1.09], [6.27, 3.47, 5.62], [1.45, 7.43, 4.48], [7.12, 4.96, 3.78], [1.36, 8.84, 0.35], [1.19, 7.38, 8.15], [3.43, 7.56, 8.86], [7.7, 9.66, 1.88], [3.02, 1.03, 0.01], [4.68, 5.46, 3.34], [7.92, 9.19, 4.11], [9.9, 9.43, 8.53], [0.18, 2.88, 5.29], [7.45, 5.08, 7.16], [0.82, 5.08, 3.89], [6.99, 0.82, 5.75], [4.01, 3.92, 5.33], [8.5, 7.35, 8.14], [6.73, 1.44, 8.42], [5.56, 0.29, 0.66], [2.12, 5.11, 8.63], [9.73, 7.01, 6.16], [8.96, 6.74, 3.93], [8.89, 4.78, 5.39], [8.3, 2.54, 6.74], [1.08, 4.53, 1.32], [9.2, 1.74, 9.0], [2.2, 9.63, 8.34], [4.65, 5.64, 9.35], [1.48, 0.61, 2.29], [0.65, 0.26, 4.7], [7.94, 2.7, 4.32], [9.99, 3.86, 7.75], [3.34, 6.07, 6.65], [4.95, 4.52, 7.43], [0.35, 6.75, 2.05], [2.48, 8.46, 2.44], [4.39, 7.09, 1.23], [8.72, 4.01, 0.23], [5.76, 6.83, 7.48], [3.69, 3.34, 9.17], [5.71, 8.92, 5.08], [7.62, 1.62, 0.67], [2.96, 3.82, 3.14], [7.18, 3.37, 1.97], [10.03, 8.94, 2.75], [3.04, 9.61, 4.39], [2.35, 3.1, 6.94], [5.95, 5.21, 1.45], [8.21, 5.89, 1.64], [10.1, 2.34, 1.07], [9.11, 7.94, 0.44], [3.62, 4.77, 1.05], [4.58, 10.09, 8.46]], "Si": [[2.48, 2.71, 1.24], [0.91, 2.72, 3.16], [7.46, 7.44, 5.87], [2.16, 6.58, 0.41], [1.13, 8.88, 6.39], [3.64, 9.11, 0.48], [5.61, 8.15, 9.27]]}}, "density": {"method": "The volume that VASP's r²SCAN gave after the learned potential's quench.", "known_error": "Against 31 measured amorphous metals it was 3% high on average, and its root-mean-square error in a change was 9%.", "g_per_cm3": 7.88}}